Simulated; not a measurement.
{"material": "Ruddlesden–Popper Sr₅Ti₄O₁₃, as a (001) film clamped to the lattice of SrRuO₃", "wanted": "its permittivity, soft modes and gap, as a capacitor's dielectric", "series": ["Ruddlesden–Popper Srₙ₊₁TiₙO₃ₙ₊₁, as a (001) film clamped to the lattice of SrRuO₃: n changes", "Ruddlesden–Popper Sr₅Ti₄O₁₃, as a (001) film clamped to the lattice of an electrode: the electrode changes"], "method": "Plane-wave PAW DFT in VASP 6.6.1 (a patched build, r10), at 0 K and without spin, in a neutral periodic cell, Sr₁₀Ti₈O₂₆. It has a cutoff of 600 eV, mostly the GW potentials, a correction for Pulay stress, and 16 k-points, moved a quarter of a step off Γ. The learned potential PET-MAD searched for distortions from 33 shaken starts, and PBEsol relaxed its lowest 2 minima and went on from the lowest. Each functional relaxed the atoms and the lattice itself, and went on downhill wherever a vibration at Γ was unstable, alone or with a strain, whose stiffness was taken from the learned potential. So only distortions with this cell's period were tried. The film is a bulk cell with no surfaces, which can stretch and shear out of its plane. Its strain is counted from the stress-free cell's lattice in the same functional, made tetragonal at its own volume, and is positive in tension. The electrode gives only its lattice, which is relaxed in that functional without spin. The misfit is between the two crystals' lattices, each averaged to its ideal phase's symmetry. Force constants are by central differences: along all 129 directions in PBEsol, and along the soft and polar ones (30 in r²SCAN+rVV10 and 33 in the LDA) in the others, with PBEsol's between the rest. Optical permittivities and Born charges are by perturbation theory, which VASP doesn't have for meta-GGAs. So each permittivity that is labelled r²SCAN+rVV10 has that functional's structure and forces, but PBEsol's optical part and Born charges on that structure. For fields of 1 MV/cm, the atoms are relaxed at fixed strain under the field's forces on their zero-field Born charges, with the symmetry that the field leaves. Gaps are on a finer mesh through Γ. A hybrid's is for the r²SCAN+rVV10 structure, as PBEsol's gap there plus the hybrid's change from it on a coarse mesh. The dielectric-dependent hybrid is PBE0 with its share of exact exchange set to 1 over PBEsol's mean optical permittivity there.", "definitions": "Permittivities are relative and at fixed strain, for one domain with classical ions at 0 K, and have no part from moving walls, hopping defects or carriers. a, b and c are the conventional axes of the ideal Ruddlesden–Popper structure, as this cell deforms them. Where it shears them, values along a, b and c are along the three perpendicular directions that lie nearest to them. A mean is a third of the trace. A numerical range is for every force constant being 0.1 eV/Å² stiffer or softer, and a permittivity is given as over a value where a direction that carries a dipole is too flat to resolve. The permittivity between two fields is the change in electric displacement over the change in field, each applied to the relaxed cell. An axis's soft mode is the lowest transverse vibration that gives at least a tenth of the ions' permittivity along it, or else the one that gives most. Where several give about a tenth, a slight change in the forces can change which that is. Even with no strain, a film's plane can split equal vibrations, and so their share. A negative frequency is an imaginary one. A polar distortion is one that allows a polarisation which the ions on their ideal sites wouldn't, and may be only a dopant's off-centring. Shifts are from the nearest ideal sites, less the anions' mean shift. Their polarisation has no part from the electrons, and includes that of the atoms that move around a dopant or vacancy, which isn't ferroelectricity. Space groups hold within 0.012 Å, and coordinations are Hoppe's effective ones. A cell's framework is the bonds of the cations on Ti's sites, up to 1.3 times each one's mean length. The cell counts as its phase while it keeps most of the ideal framework's bonds, gains few others, and keeps roughly its shape, so it may be tilted, distorted, or rebuilt around a dopant.", "known_errors": ["Against measurements, where the first method is judged by marks that were set beforehand. In these checks alone, a cell with any polar distortion counts as having a 1/ε of 0, since none of the measured crystals is ferroelectric.", "1/ε of titanates and KTaO₃ at room temperature, in r²SCAN+rVV10, PBEsol and the LDA: 5 values are off by a mean 46%, 61% and 32%, or with signs −43%, −61% and −12% (mark 20%). That misses. Scored again afterwards, with each polar cell's own permittivity: 5 values are off by a mean 36%, 42% and 32%, or with signs −33%, −41% and −12%.", "1/ε of rutile, titanates and BaZrO₃ under 50 K, in r²SCAN+rVV10, PBEsol and the LDA: 6 values are off by a mean 32%, 49% and 31%, or with signs −27%, −49% and −2.7% (mark 20%). That misses.", "1/ε between undoped oxides or their axes, in r²SCAN+rVV10, PBEsol and the LDA: 20 changes are off by 23%, 24% and 26% of their mean size (mark 50%); the sign is right in 20, 20 and 20 of 20 (mark 80%). That passes. Scored again afterwards, with each polar cell's own permittivity: 20 changes are off by 24%, 26% and 26% of their mean size; the sign is right in 20, 19 and 20 of 20.", "Whether a crystal, alloy or strained film is ferroelectric when cold, in r²SCAN+rVV10, PBEsol and the LDA: it's right in 17, 15 and 17 of 19 (mark 80%). That passes.", "Anatase's soft mode under strain, with no measurement on strained rutile, in r²SCAN+rVV10, PBEsol and the LDA: 3 changes are off by 113%, 121% and 62% of their mean size (mark 50%); the sign is right in 3, 3 and 3 of 3 (mark 100%). That misses.", "SrTiO₃'s permittivity between ±1 MV/cm at room temperature, from a fit that is probably extrapolated, and which of two directions in rutile a field lowers more, in r²SCAN+rVV10, PBEsol and the LDA: 1 value is off by 39%, 54% and 17%, or with signs 39%, 54% and 17% (mark 30%); the sign is right in 1, 1 and 1 of 1 (mark 100%). That misses.", "Undoped oxides' soft modes at room temperature, in r²SCAN+rVV10, PBEsol and the LDA: 11 values are off by a mean 17%, 27% and 15%, or with signs −14%, −27% and −9% (mark 15%). That misses.", "Lattice constants from rutile to RuO₂, IrO₂ and SnO₂, in r²SCAN+rVV10, PBEsol and the LDA: 6 changes are off by 10%, 17% and 16% of their mean size (mark 20%); the sign is right in 6, 6 and 6 of 6 (mark 100%). That passes.", "Undoped oxides' lattice constants at room temperature, in r²SCAN+rVV10, PBEsol and the LDA: 12 values are off by a mean 0.2%, 0.3% and 1.2%, or with signs −0.2%, −0.3% and −1.2% (mark 0.5%). That passes.", "Undoped oxides' optical permittivity, which for the first method is PBEsol's on its structure, in r²SCAN+rVV10, PBEsol and the LDA: 7 values are off by a mean 15%, 16% and 15%, or with signs 15%, 16% and 15% (mark 10%). That misses.", "Undoped oxides' gaps, mostly optical ones, in HSE06, the dielectric-dependent hybrid, r²SCAN+rVV10, PBEsol and the LDA: 18 values are off by a mean 8%, 6%, 29%, 42% and 40%, or with signs −2.6%, 3.0%, −29%, −42% and −40% (mark 10%); 11 changes are off by 38%, 20%, 38%, 48% and 43% of their mean size (mark 50%); the sign is right in 10, 11, 10, 9 and 10 of 11 (mark 80%). That passes.", "A ferroelectric cell's permittivity is that of one frozen domain. So a dopant or strain that makes it more polar can lower it here, and yet raise it at room temperature, by bringing the Curie point nearer. No such permittivity has a check against measurements.", "A finer k-mesh moved a soft mode's force constant by up to 0.1 eV/Å² in rutile, anatase and SrTiO₃, which is about 3% of a permittivity of 100, and 30% of one of 1,000. Equivalent axes can differ by as much. Four cases were repeated whole on finer meshes, which moved their gaps by under 1%.", "In the first 63 repeats in Quantum ESPRESSO, with other potentials, PBEsol's 1/ε differed by a median 3%. Soft crystals differed more: KTaO₃'s permittivity was about 330 here and 2,500 there, and BaO's 109 and 75.", "The learned potential slightly favours polar forms. Of the first 135 cells that were searched again from another seed, two ended lower, by 1 and 4 meV per formula unit. "], "doubts": ["Some of these results are doubtful; see the notes after them."], "static_permittivity_normal_to_the_film": {"r²SCAN+rVV10": 45.6, "PBEsol": 48.3, "LDA": 42.5}, "static_permittivity_along_a_b_c": {"r²SCAN+rVV10": [1040, 1040, 45.6], "PBEsol": [373, 373, 48.3], "LDA": [520, 520, 42.5]}, "mean_static_permittivity": {"r²SCAN+rVV10": 710, "PBEsol": 264, "LDA": 363}, "principal_static_permittivities": {"r²SCAN+rVV10": [45.6, 670, 1420], "PBEsol": [48.3, 281, 464], "LDA": [42.4, 493, 550]}, "optical_permittivity_along_a_b_c": {"PBEsol on the r²SCAN+rVV10 structure": [5.85, 5.85, 5.67], "PBEsol": [5.8, 5.8, 5.66], "LDA": [5.87, 5.87, 5.7]}, "normal to the film": {"static_permittivity's_numerical_range": {"r²SCAN+rVV10": [44.8, 46.4], "PBEsol": [47.0, 49.3], "LDA": [41.8, 43.3]}, "permittivity_between_fields_of_±1_MV_per_cm": {"r²SCAN+rVV10": 45.4, "PBEsol": 48.8, "LDA": 42.5}, "polarisation_gained_in_each_field_uC_per_cm2": {"r²SCAN+rVV10": [3.93, 3.93], "PBEsol": [4.28, 4.19], "LDA": [3.67, 3.67]}, "energy_stored_in_each_field_J_per_cm3": {"r²SCAN+rVV10": [1.95, 1.95], "PBEsol": [2.1, 2.09], "LDA": [1.84, 1.84]}}, "soft_mode_along_a_b_c_per_cm": {"r²SCAN+rVV10": [33, 33, 174], "PBEsol": [58, 58, 170], "LDA": [48, 48, 175]}, "its_share_of_the_ions'_permittivity": {"r²SCAN+rVV10": [0.62, 0.62, 0.16], "PBEsol": [0.22, 0.22, 0.12], "LDA": [0.37, 0.37, 0.13]}, "the_cell's_lowest_and_highest_optical_vibration_per_cm": {"PBEsol": [17, 814]}, "gap_eV": {"r²SCAN+rVV10": 2.22, "PBEsol": 1.84, "LDA": 1.84, "HSE06": 3.35, "dielectric-dependent hybrid": 3.37}, "dielectric-dependent_hybrid's_share_of_exact_exchange": 0.173, "space_group": {"r²SCAN+rVV10": "Ccc2, with a polar distortion", "PBEsol": "Cc, with a polar distortion", "LDA": "C2/c"}, "a_b_c_A": {"r²SCAN+rVV10": [3.91, 3.91, 35.78], "PBEsol": [3.9, 3.9, 35.733], "LDA": [3.864, 3.864, 35.394]}, "angles_deg": {"r²SCAN+rVV10": [90.0, 90.0, 90.0], "PBEsol": [90.0, 90.0, 90.0], "LDA": [89.9, 90.1, 90.0]}, "volume_per_formula_unit_A3": {"r²SCAN+rVV10": 273.46, "PBEsol": 271.76, "LDA": 264.26}, "mean_polar_shift_of_Ti_along_a_b_c_A": {"r²SCAN+rVV10": [-0.017, 0.017, 0.0], "PBEsol": [-0.033, 0.033, 0.0], "LDA": [0.0, 0.0, 0.0]}, "polarisation_of_the_ions'_shifts_by_formal_charges_uC_per_cm2": {"r²SCAN+rVV10": 3.3, "PBEsol": 6.4, "LDA": 0.0}, "mean_angle_at_the_anions_that_join_octahedra_deg": {"r²SCAN+rVV10": 177.7, "PBEsol": 174.8, "LDA": 174.1}, "as_a_film": {"normal_along_a_b_c": [0.0, 0.0, 1.0], "electrode's_a_A": {"r²SCAN+rVV10": [3.91], "PBEsol": [3.9], "LDA": [3.864]}, "strain_of_a_that_sets_the_plane_percent": {"r²SCAN+rVV10": [0.43], "PBEsol": [0.37], "LDA": [0.43]}, "mean_stress_in_the_plane_GPa": {"r²SCAN+rVV10": 1.3, "PBEsol": 0.9, "LDA": 1.2}, "energy_over_the_stress-free_cell_meV_per_formula_unit": {"r²SCAN+rVV10": 10.5, "PBEsol": 6.2, "LDA": 9.5}}, "what_explains_them_in_r²SCAN+rVV10": {"by_element": {"Sr": {"mean_bond_A": 2.718, "shortest_bond_A": 2.471, "coordination": 10.6, "largest_shift_A": 0.03, "mean_PBEsol_born_charge_along_a_b_c_e": [2.48, 2.48, 2.65]}, "Ti": {"mean_bond_A": 1.953, "shortest_bond_A": 1.93, "coordination": 6.0, "largest_shift_A": 0.06, "mean_PBEsol_born_charge_along_a_b_c_e": [7.11, 7.11, 6.46]}, "O": {"largest_shift_A": 0.06, "mean_PBEsol_born_charge_along_a_b_c_e": [-3.14, -3.14, -3.01]}}, "framework's_bonds": {"ideal": 48, "lost": 0, "new": 0}, "valence_edge": {"over_the_mean_potential_at_the_oxygen_cores_eV": 122.16, "elements'_shares": {"O": 0.99}}, "conduction_edge": {"over_the_mean_potential_at_the_oxygen_cores_eV": 124.38, "elements'_shares": {"Ti": 0.95}}}, "changes": {"from": "Ruddlesden–Popper Sr₅Ti₄O₁₃, as a (001) film at 0% biaxial strain", "1000 over the static permittivity normal to the film": {"r²SCAN+rVV10": 1.3, "PBEsol": 1.2, "LDA": 0.9, "methods_agree_on_the_sign": "yes"}, "1000 over the mean static permittivity": {"r²SCAN+rVV10": -1.1, "PBEsol": 3.0, "LDA": -2.0, "methods_agree_on_the_sign": "no"}, "the permittivity between fields of ±1 MV/cm normal to the film": {"r²SCAN+rVV10": -2.8, "PBEsol": -2.1, "LDA": -1.6, "methods_agree_on_the_sign": "yes"}, "the gap, in eV": {"r²SCAN+rVV10": -0.03, "PBEsol": 0.0, "LDA": 0.0, "HSE06": -0.03, "dielectric-dependent hybrid": -0.02, "methods_agree_on_the_sign": "too close to tell"}}, "r²SCAN+rVV10_structure": {"cell_A": [[3.91, 3.91, 0.0], [3.91, -3.91, 0.0], [-1.955, -1.955, -17.89]], "fractional_positions": {"Sr": "0.2127 0.4996 0.4253; 0.1077 0.4979 0.2157; 0.0000 0.4969 0.0000; 0.7127 0.9996 0.4253; 0.2873 0.9996 0.5747; 0.6080 0.9979 0.2157; 0.3920 0.9979 0.7843; 0.5000 0.9969 0.0000; 0.7873 0.4996 0.5747; 0.8923 0.4979 0.7843", "Ti": "0.3359 0.4987 0.6719; 0.4456 0.4955 0.8910; 0.1641 0.9987 0.3281; 0.8359 0.9987 0.6719; 0.0546 0.9955 0.1090; 0.9454 0.9955 0.8910; 0.6641 0.4987 0.3281; 0.5544 0.4955 0.1090", "O": "0.0864 0.2515 0.6739; 0.0875 0.7515 0.6739; 0.2017 0.2461 0.8913; 0.1895 0.7461 0.8913; 0.2817 0.5010 0.5635; 0.3913 0.5018 0.7825; 0.4139 0.2501 0.3261; 0.5861 0.2501 0.6739; 0.2984 0.2581 0.1087; 0.7016 0.2581 0.8913; 0.2183 0.0010 0.4365; 0.7817 0.0010 0.5635; 0.1088 0.0018 0.2175; 0.8912 0.0018 0.7825; 0.0000 0.0024 0.0000; 0.4122 0.7501 0.3261; 0.5878 0.7501 0.6739; 0.3103 0.7581 0.1087; 0.6897 0.7581 0.8913; 0.9125 0.7515 0.3261; 0.9136 0.2515 0.3261; 0.8105 0.7461 0.1087; 0.7983 0.2461 0.1087; 0.7183 0.5010 0.4365; 0.6087 0.5018 0.2175; 0.5000 0.5024 0.0000"}}, "notes_on_the_results": {"doubts": ["The cell has a polar distortion in r²SCAN+rVV10 and PBEsol but not in the LDA, so their static permittivities lie on opposite sides of a polar instability.", "In r²SCAN+rVV10 and PBEsol the cell is polar, so its permittivity may be a frozen ferroelectric's, and far from that at room temperature.", "In r²SCAN+rVV10 and PBEsol a vibration is so flat that the space group, and the directions of any tilts or polarisation, aren't settled."]}, "run_times": ["a search with the learned potential PET-MAD, 3 runs (20 to 44 atoms): 105 to 276 s each on 16 vCPUs (AMD EPYC).", "PBEsol relaxation in VASP, 8 runs (44 atoms): 646 to 1,420 s each on 32 vCPUs (AMD EPYC, Intel Xeon).", "PBEsol forces on displaced atoms in VASP, 35 runs (44 atoms): 978 to 4,051 s each on 32 vCPUs (AMD EPYC, Intel Xeon).", "PBEsol relaxation in VASP (20 atoms): 1,332 s on 16 vCPUs (AMD EPYC).", "r²SCAN+rVV10 relaxation in VASP, 3 runs (44 atoms): 2,759 to 5,275 s each on 32 vCPUs (AMD EPYC).", "PBEsol permittivity and Born charges by perturbation theory in VASP, 3 runs (44 atoms): 3,934 to 7,466 s each on 32 vCPUs (AMD EPYC, Intel Xeon).", "r²SCAN+rVV10 forces on displaced atoms in VASP, 25 runs (44 atoms): 844 to 2,550 s each on 32 vCPUs (AMD EPYC, Intel Xeon).", "r²SCAN+rVV10 relaxation in VASP (20 atoms): 2,132 s on 16 vCPUs (Intel Xeon).", "r²SCAN+rVV10 relaxation under constant forces in VASP, 4 runs (44 atoms): 1,681 to 3,543 s each on 32 vCPUs (AMD EPYC, Intel Xeon).", "r²SCAN+rVV10 levels on a fine mesh in VASP (44 atoms): 708 s on 32 vCPUs (AMD EPYC).", "PBEsol relaxation under constant forces in VASP, 5 runs (44 atoms): 733 to 4,163 s each on 32 vCPUs (AMD EPYC, Intel Xeon).", "PBEsol levels on a fine mesh in VASP, 3 runs (44 atoms): 315 to 697 s each on 32 vCPUs (AMD EPYC, Intel Xeon).", "LDA relaxation in VASP, 2 runs (44 atoms): 873 to 1,725 s each on 32 vCPUs (AMD EPYC, Intel Xeon).", "LDA forces on displaced atoms in VASP, 8 runs (44 atoms): 893 to 2,112 s each on 32 vCPUs (AMD EPYC, Intel Xeon).", "LDA relaxation in VASP (20 atoms): 1,963 s on 16 vCPUs (AMD EPYC).", "LDA permittivity and Born charges by perturbation theory in VASP (44 atoms): 4,777 s on 32 vCPUs (AMD EPYC).", "LDA relaxation under constant forces in VASP, 2 runs (44 atoms): 425 to 1,301 s each on 32 vCPUs (AMD EPYC, Intel Xeon).", "LDA levels on a fine mesh in VASP (44 atoms): 513 s on 32 vCPUs (AMD EPYC).", "HSE06 single point in VASP, 2 runs (44 atoms): 2,619 to 3,606 s each on 32 vCPUs (AMD EPYC).", "dielectric-dependent hybrid single point in VASP (44 atoms): 2,127 s on 32 vCPUs (AMD EPYC)."]}